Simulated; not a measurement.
{"formula": "ZrTiSb", "space_group": "I4/mmm", "property": "altermagnetism and spin splitting", "method": {"name": "r²SCAN", "program": "dft", "known_error": "Its classing of a given order agreed with a second analysis for all 137 antiferromagnets in our tests, so it is as sure as the calculated order and structure."}, "notes": ["In the calculated order, spins are opposed in half of the Ti–Ti pairs at 2.83 Å and in half at 4.00 Å. The real crystal's pattern can be another.", "The values leave out spin–orbit coupling."], "caution": "The crystal's structure or ground state is in some doubt; see the notes after the results.", "values": {"is_altermagnet": false, "largest_spin_moment_within_a_sphere_μB": 0.55}, "structure": {"cell": {"a": 4.001, "c": 15.495}, "sites": [["Zr", "4e", 0, 0, 0.1775], ["Ti", "4c", 0, 0.5, 0], ["Sb", "4e", 0, 0, 0.3688]], "relaxed_in": "r²SCAN", "starting_structure": "a calculated one from the Open Quantum Materials Database"}, "ground_state": {"method": "r²SCAN", "program": "dft", "energy_above_hull_meV_per_atom": 0, "magnetic_order": "antiferromagnetic"}, "notes_on_the_results": {"notes": ["It isn't an altermagnet, since a translation takes one spin's atoms to the other's, which makes the two spins' bands the same at every k-point. None of the orders that were searched is one.", "The remaining notes are on the crystal's structure and ground state.", "Only some starts reach its moments, and DFT often gives such a metal moments that the real one lacks, so this one's may not be real.", "In its magnetic order, a distortion strains the crystal by up to 0.5% and shifts atoms by up to 0.02 Å, which is averaged out in the structure that is given."]}}